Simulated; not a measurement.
{"formula": "Si2ON2", "space_group": "Cmc2_1", "property": "a dopant's or impurity's charge states, levels and formation energy", "of": {"defect": "Zn on Si's site"}, "series": ["Guests on Si's site in Si2ON2 (Cmc2_1)", "Zn on Si's site in different crystals"], "results": {"r²SCAN": {"method": {"name": "r²SCAN supercell at one k-point, searched from several starting structures in PBEsol, corrected for its size, and set against HSE06's band edges, with the energies of the states that are stable or nearly so from a larger supercell of 160 atoms", "program": "VASP 6.6.1 for the supercells and the alignment of the band edges, and our DFT code for the host's permittivities, gap in HSE06 and competing phases, with our own scripts for the search, the relaxations and the size correction", "known_error": "As it's run here, against 16 measured levels of s and p elements on a site (12 in Si or Ge), this method was 0.09 eV off on average, or 7% of the gap (34% at worst), where guessing mid-gap is 31% off. That passed our mark. It gave no value for 2 more. The tests of the method as it's run here weren't blind: the calculation, and our rules for which values count, were refined after results on those cases had been seen, though nothing was fitted to them. Localised holes have come out as much as 0.8 eV too deep, which for Zn in Ga₂O₃ was 108% of the measured depth. Formation energies were checked only for 8 interstitial 3d metals in Si, and were 0.43 eV (16%) from measured ones on average, and mostly too low.", "formation_energies": "They are VASP's, all lowered by 0.10 eV, which is our DFT code's difference from it on single points at a charge of −2, each with its own elements. That is because VASP's PAW files here are lighter."}, "values": {"host_band_gap_in_HSE06_eV": 6.62, "stable_charges": null, "transition_levels": [{"charges": "0/-1", "above_valence_band_eV": null, "below_conduction_band_eV": null}, {"charges": "-1/-2", "rests_on": "the carrier's orbital in the distorted cell without it, which avoids self-interaction", "above_valence_band_eV": 2.57, "below_conduction_band_eV": 4.05, "kind": "hole localised at the defect"}], "formation_energy_with_fermi_level_at_valence_band_top_eV": {"0": null, "-1": 6.92, "-2": 9.49}, "formation_energy_with_fermi_level_in_mid_gap_eV": 2.87, "growth_for_these_energies": {"favours_the_defect": "most", "chemical_potentials_from_elements_at_0_K_eV": {"Zn": -0.1, "Si": -1.69}, "in_equilibrium_with": ["N₂ gas at 1000 K and 1 bar", "solid ZnSiN₂ from the Materials Project", "solid SiO₂ from the Materials Project"]}, "unpaired_electrons": {"-1": 1, "-2": 0}, "capture_of_a_carrier": {"charge_before": -1, "captures": "electron", "zero_phonon_line_eV": 4.05, "relaxation_energy_eV": 0.87, "mean_phonon_energy_meV": 99, "huang_rhys_factor": 8.8, "classical_barrier_to_nonradiative_capture_eV": 2.89, "emission_peak_if_radiative_eV": 3.18, "emission_width_at_300_K_eV": 0.71}}, "bader_charges": {"method": "Bader's partition of r²SCAN's density in our DFT code, on VASP's structures and spins, in units of e. They are usually much smaller than formal charges.", "by_the_cell's_charge": {"+2": {"guest": 1.24, "atom_that_it_replaces": 3.26, "nearest_neighbours": [{"element": "O", "count": 1, "mean_charge": -1.48, "in_the_perfect_crystal": -1.7}, {"element": "N", "count": 1, "mean_charge": -2.19, "in_the_perfect_crystal": -2.41}]}, "−2": {"guest": 1.24, "atom_that_it_replaces": 3.26, "nearest_neighbours": [{"element": "O", "count": 1, "mean_charge": -1.57, "in_the_perfect_crystal": -1.7}, {"element": "N", "count": 3, "mean_charge": -2.28, "in_the_perfect_crystal": -2.41}]}}}, "second_code": {"method": "Our DFT code repeated the stable states in r²SCAN as single points on VASP's structures and spins, with its own PAW files and its own energies of the elements. It then searched each for a lower electronic state, with the spin free and the atoms held. The structures, the band edges, any change in a larger supercell and any hydrogen-like estimate are taken from the first calculation, so those aren't checked. For a localised carrier only the closed shell at its structure was repeated, since its energy is taken from that.", "levels_above_valence_band": {"(−1/−2)": {"VASP_eV": 2.57, "dft_eV": 2.55, "difference_as_percent_of_the_gap": -0.3}}, "formation_energy_from_the_elements_in_mid_gap": {"VASP_eV": 4.56, "dft_eV": 4.46, "difference_as_percent": -2.2}, "search_by_charge": {"+2": "It found no state more than 0.05 eV lower.", "−2": "It found no state more than 0.05 eV lower."}}}, "HSE06": {"method": {"name": "HSE06 supercell at one k-point, with the atoms relaxed from where r²SCAN left them after a search in PBEsol, and corrected for its size, with r²SCAN's changes of energy in a larger supercell of 160 atoms", "program": "Our DFT code, after the semilocal runs in VASP 6.6.1, with our own scripts for the search, the relaxations and the size correction", "known_error": "As it's run here, against 18 measured levels of s and p elements on a site (13 in Si or Ge), this method was 0.08 eV off on average, or 9% of the gap (36% at worst), and mostly too high, where guessing mid-gap is 32% off. That passed our mark. The tests of the method as it's run here weren't blind: the calculation, and our rules for which values count, were refined after results on those cases had been seen, though nothing was fitted to them. It usually binds a localised hole less deeply than the study in r²SCAN does."}, "values": {"host_band_gap_eV": 6.6, "stable_charges": [2, 1, 0, -1, -2], "transition_levels": [{"charges": "+2/+1", "above_valence_band_eV": 0.25, "below_conduction_band_eV": 6.34}, {"charges": "+1/0", "above_valence_band_eV": 0.44, "below_conduction_band_eV": 6.16}, {"charges": "0/-1", "above_valence_band_eV": 1.25, "below_conduction_band_eV": 5.34}, {"charges": "-1/-2", "above_valence_band_eV": 1.88, "below_conduction_band_eV": 4.72}], "capture_of_a_carrier": {"charge_before": -1, "captures": "electron", "zero_phonon_line_eV": 4.72, "relaxation_energy_eV": 1.01, "mean_phonon_energy_meV": 98, "huang_rhys_factor": 10.4, "classical_barrier_to_nonradiative_capture_eV": 3.38, "emission_peak_if_radiative_eV": 3.7, "emission_width_at_300_K_eV": 0.76}}}, "DD-RSH-CAM": {"method": {"name": "DD-RSH-CAM supercell at one k-point, with the atoms relaxed from where r²SCAN left them after a search in PBEsol, and corrected for its size, with r²SCAN's changes of energy in a larger supercell of 160 atoms", "program": "Our DFT code, after the semilocal runs in VASP 6.6.1, with our own scripts for the search, the relaxations and the size correction", "known_error": "As it's run here, against 16 measured levels of s and p elements on a site (13 in Si or Ge), this method was 0.10 eV off on average, or 10% of the gap (42% at worst), and mostly too high, where guessing mid-gap is 31% off. That passed our mark. It gave no value for 2 more. The tests of the method as it's run here weren't blind: the calculation, and our rules for which values count, were refined after results on those cases had been seen, though nothing was fitted to them. Localised holes have come out over 1 eV too deep, which for Li in MgO is over 150% of the measured depth."}, "values": {"host_band_gap_eV": 8.13, "stable_charges": [4, 2, 1, 0, -1, -2], "transition_levels": [{"charges": "+4/+2", "above_valence_band_eV": 0.67, "below_conduction_band_eV": 7.45}, {"charges": "+2/+1", "above_valence_band_eV": 0.74, "below_conduction_band_eV": 7.38}, {"charges": "+1/0", "above_valence_band_eV": 1.54, "below_conduction_band_eV": 6.59}, {"charges": "0/-1", "above_valence_band_eV": 2.33, "below_conduction_band_eV": 5.79}, {"charges": "-1/-2", "above_valence_band_eV": 3.0, "below_conduction_band_eV": 5.12}], "capture_of_a_carrier": {"charge_before": -1, "captures": "electron", "zero_phonon_line_eV": 5.12, "relaxation_energy_eV": 1.2, "mean_phonon_energy_meV": 98, "huang_rhys_factor": 12.2, "classical_barrier_to_nonradiative_capture_eV": 3.21, "emission_peak_if_radiative_eV": 3.92, "emission_width_at_300_K_eV": 0.83}}}}, "agreement": "The functionals HSE06 and DD-RSH-CAM agree that this defect can turn positive (a donor level) or negative (an acceptor level), but not on its charges: in HSE06 it is stable at a charge of +2, +1, 0, −1 and −2; in DD-RSH-CAM at +4, +2, +1, 0, −1 and −2. A level counts here however deep it is, and needn't dope the crystal. The defect has no settled list of charges in r²SCAN. Of the levels that can be compared, (+1/0) differs most: HSE06 and DD-RSH-CAM put it 7% and 19% of the way up their gaps, and differ by 12% of the gap. Levels that aren't settled in r²SCAN are left out of this comparison, and may differ more. These results aren't independent: the hybrids start from r²SCAN's structures and spins, or from each other's, and try no other charge, and r²SCAN takes HSE06's band edges.", "formation_energy_from_the_elements_in_mid_gap": {"about": "The guest comes from its element at 0 K, and any atom that it replaces returns to its own, so no compound limits their chemical potentials. The Fermi level is in the middle of HSE06's gap, and each method has its own lowest charge there. The elements have r²SCAN's structures and magnetic orders in each method, but for weak moments and moves worth under 0.05 eV, and any change that r²SCAN found in a larger supercell is added in each. Unless it's noted otherwise, the r²SCAN and rev-vdW-DF2 values are VASP's, shifted by our DFT code's difference from it on single points in r²SCAN. The HSE06 value comes from the same code and supercells as its levels, with no dispersion forces. The rev-vdW-DF2 value comes from single points in VASP on r²SCAN's structures and spins, at each charge within 0.5 eV of the lowest in r²SCAN. HSE06's and rev-vdW-DF2's formation energies haven't been checked against measurements.", "r²SCAN": {"program": "VASP, shifted towards our DFT code", "charge": -2, "energy_eV": 4.46}, "HSE06": {"program": "our DFT code", "charge": -2, "energy_eV": 4.45, "by_charge_with_fermi_level_at_valence_band_top_eV": {"+2": 7.22, "+1": 7.47, "0": 7.91, "−1": 9.16, "−2": 11.04}}, "rev-vdW-DF2": {"program": "VASP, shifted towards our DFT code", "charge": -2, "energy_eV": 4.13}, "agreement": {"on_the_sign": "they agree", "spread_eV": 0.33, "spread_as_percent_of_the_mean_size": 8}}, "explaining_quantities": {"about": "These are for the first supercell, and the charges that came out stable, except those whose energy is only an estimate. Each functional relaxes from the last one's structure, and stops once it's predicted to gain under 8 meV more (16 in r²SCAN, after its first step), so distances may be a few hundredths of an Å off its own minimum, or still the last one's. One k-point can split bonds that should be equal, by as much as 6% for a soft centre in a narrow gap, and so a splitting of that size doesn't show a real distortion. A guest's move off its site may be false too. Orbitals are Kohn–Sham ones at the supercell's one k-point, which misses the band edges, and count from that functional's own valence-band top with no correction for the cell's charge, so they aren't transition levels. The nearest atoms needn't all be bonded.", "host_band_edges_on_r²SCAN's_structure_with_the_mean_potentials_aligned": {"r²SCAN": {"valence_band_top_eV": 0.0, "conduction_band_bottom_eV": 5.63}, "HSE06": {"valence_band_top_eV": -0.72, "conduction_band_bottom_eV": 5.9}}, "host_static_permittivity_in_r²SCAN_principal_values": [5.4, 6.1, 6.5], "r²SCAN": {"moments_and_shares": "within VASP's atomic spheres", "nearest_atoms_of_the_replaced_atom_Å": {"O": [1.62], "N": [1.72, 1.72, 1.73]}, "by_charge": {"+2": {"is_settled": false, "nearest_atoms_Å": {"O": [1.79], "N": [1.87, 2.25], "Si": [2.6]}, "guest_off_its_site_Å": 1.3, "largest_move_of_a_host_atom_Å": 1.38, "the_cell's_moment_μB": 0, "highest_filled_orbital": {"eV": 0.1, "percent_on_the_guest": 6}, "lowest_empty_orbital": {"eV": 1.58, "percent_on_the_guest": 2}}, "-1": {"is_settled": false, "nearest_atoms_Å": {"O": [1.85], "N": [1.9, 1.93, 1.97]}, "guest_off_its_site_Å": 0.16, "largest_move_of_a_host_atom_Å": 0.47, "percent_of_the_trapped_carrier_on_the_guest": 11}, "-2": {"is_settled": false, "nearest_atoms_Å": {"O": [1.89], "N": [1.93, 1.95, 1.95]}, "guest_off_its_site_Å": 0.09, "largest_move_of_a_host_atom_Å": 0.46, "the_cell's_moment_μB": 0, "highest_filled_orbital": {"eV": 0.85, "percent_on_the_guest": 23}, "lowest_empty_orbital": {"eV": 6.25, "percent_on_the_guest": 1}}}}, "HSE06": {"moments_and_shares": "Hirshfeld's and Voronoi's, in our DFT code", "nearest_atoms_of_the_replaced_atom_Å": {"O": [1.62], "N": [1.72, 1.72, 1.73]}, "by_charge": {"+2": {"nearest_atoms_Å": {"O": [1.79], "N": [1.87, 2.24], "Si": [2.6]}, "guest_off_its_site_Å": 1.31, "largest_move_of_a_host_atom_Å": 1.39, "the_cell's_moment_μB": 0, "highest_filled_orbital": {"eV": 0.04, "percent_on_the_guest": 2}, "lowest_empty_orbital": {"eV": 2.88, "percent_on_the_guest": 2}}, "+1": {"nearest_atoms_Å": {"O": [1.8], "N": [1.92, 1.96, 1.97]}, "guest_off_its_site_Å": 0.19, "largest_move_of_a_host_atom_Å": 0.46, "the_cell's_moment_μB": 3, "moment_on_the_guest_μB": 0.11, "highest_filled_orbital": {"eV": -0.14, "percent_on_the_guest": 1}, "lowest_empty_orbital": {"eV": 1.49, "percent_on_the_guest": 5}}, "0": {"nearest_atoms_Å": {"O": [1.82], "N": [1.91, 1.95, 1.99]}, "guest_off_its_site_Å": 0.19, "largest_move_of_a_host_atom_Å": 0.47, "the_cell's_moment_μB": 2, "moment_on_the_guest_μB": 0.08, "highest_filled_orbital": {"eV": 0.18, "percent_on_the_guest": 5}, "lowest_empty_orbital": {"eV": 1.66, "percent_on_the_guest": 4}}, "-1": {"nearest_atoms_Å": {"O": [1.85], "N": [1.91, 1.93, 2.0]}, "guest_off_its_site_Å": 0.19, "largest_move_of_a_host_atom_Å": 0.46, "the_cell's_moment_μB": 1, "moment_on_the_guest_μB": 0.04, "highest_filled_orbital": {"eV": 0.48, "percent_on_the_guest": 6}, "lowest_empty_orbital": {"eV": 1.84, "percent_on_the_guest": 4}}, "-2": {"nearest_atoms_Å": {"O": [1.88], "N": [1.92, 1.95, 1.95]}, "guest_off_its_site_Å": 0.1, "largest_move_of_a_host_atom_Å": 0.46, "the_cell's_moment_μB": 0, "highest_filled_orbital": {"eV": 0.69, "percent_on_the_guest": 9}, "lowest_empty_orbital": {"eV": 7.21, "percent_on_the_guest": 1}}}}, "DD-RSH-CAM": {"moments_and_shares": "Hirshfeld's and Voronoi's, in our DFT code", "nearest_atoms_of_the_replaced_atom_Å": {"O": [1.61], "N": [1.72, 1.72, 1.73]}, "by_charge": {"+4": {"nearest_atoms_Å": {"O": [1.87, 2.2], "N": [2.23, 2.24]}, "guest_off_its_site_Å": 2.12, "largest_move_of_a_host_atom_Å": 1.91, "the_cell's_moment_μB": 0, "highest_filled_orbital": {"eV": -0.08, "percent_on_the_guest": 0}, "lowest_empty_orbital": {"eV": 5.08, "percent_on_the_guest": 6}}, "+2": {"nearest_atoms_Å": {"O": [1.78], "N": [1.88, 2.22], "Si": [2.6]}, "guest_off_its_site_Å": 1.34, "largest_move_of_a_host_atom_Å": 1.43, "the_cell's_moment_μB": 0, "highest_filled_orbital": {"eV": 0.02, "percent_on_the_guest": 1}, "lowest_empty_orbital": {"eV": 4.87, "percent_on_the_guest": 3}}, "+1": {"nearest_atoms_Å": {"O": [1.79], "N": [1.94, 1.98, 1.98]}, "guest_off_its_site_Å": 0.2, "largest_move_of_a_host_atom_Å": 0.47, "the_cell's_moment_μB": 3, "moment_on_the_guest_μB": 0.08, "highest_filled_orbital": {"eV": -0.16, "percent_on_the_guest": 1}, "lowest_empty_orbital": {"eV": 3.49, "percent_on_the_guest": 4}}, "0": {"nearest_atoms_Å": {"O": [1.8], "N": [1.9, 1.97, 2.02]}, "guest_off_its_site_Å": 0.21, "largest_move_of_a_host_atom_Å": 0.47, "the_cell's_moment_μB": 2, "moment_on_the_guest_μB": 0.04, "highest_filled_orbital": {"eV": 0.17, "percent_on_the_guest": 3}, "lowest_empty_orbital": {"eV": 3.8, "percent_on_the_guest": 3}}, "-1": {"nearest_atoms_Å": {"O": [1.84], "N": [1.91, 1.93, 2.05]}, "guest_off_its_site_Å": 0.21, "largest_move_of_a_host_atom_Å": 0.47, "the_cell's_moment_μB": 1, "moment_on_the_guest_μB": 0.02, "highest_filled_orbital": {"eV": 0.42, "percent_on_the_guest": 3}, "lowest_empty_orbital": {"eV": 4.1, "percent_on_the_guest": 2}}, "-2": {"nearest_atoms_Å": {"O": [1.87], "N": [1.93, 1.95, 1.96]}, "guest_off_its_site_Å": 0.11, "largest_move_of_a_host_atom_Å": 0.47, "the_cell's_moment_μB": 0, "highest_filled_orbital": {"eV": 0.63, "percent_on_the_guest": 3}, "lowest_empty_orbital": {"eV": 8.78, "percent_on_the_guest": 1}}}}}, "structure": {"host": {"relaxed_in": "r²SCAN", "relaxed_by": "our DFT code", "cell": {"a": 8.885, "b": 5.501, "c": 4.856}, "sites": [["Si", "8b", 0.1768, 0.1507, 0], ["O", "4a", 0, 0.2111, 0.0515], ["N", "8b", 0.2182, 0.1241, 0.6551]], "starting_structure": "a measured one from the Crystallography Open Database"}, "defect_in_r²SCAN": {"supercell_vectors_Å": [[8.885, -5.501, 0.0], [-8.885, -5.501, 0.0], [0.0, -5.501, -9.712]], "the_16_nearest_atoms_from_the_guest_by_charge_Å": {"+2, not settled": [["O", -1.08, -0.31, 1.4], ["N", 1.1, -1.1, -1.04], ["N", 1.35, 1.62, -0.79], ["Si", 2.01, 0.15, -1.64], ["N", 1.78, -0.9, 1.71], ["Si", -2.56, -0.75, 0.9], ["N", -2.74, -0.89, -0.83], ["N", 1.35, -2.07, 1.82], ["Si", 0.65, -2.57, -1.68], ["O", -1.05, 2.75, -1.32], ["O", -0.91, -2.87, -1.37], ["Si", 0.5, 2.88, -1.63], ["Si", 2.01, 2.72, 0.37], ["N", 1.67, 0.34, -3.31], ["N", 0.98, 3.24, 1.6], ["O", 3.55, 0.1, -1.28]], "-1, not settled": [["O", -1.69, 0.54, 0.53], ["N", 0.47, -0.26, -1.83], ["N", 1.3, 1.16, 0.82], ["N", 0.44, -1.74, 0.82], ["Si", 1.42, 0.96, -2.41], ["Si", 0.12, -1.75, -2.43], ["Si", 1.48, 2.63, 0.04], ["Si", 1.5, 1.0, 2.45], ["Si", 0.13, -1.76, 2.51], ["Si", -3.09, -0.02, 0.09], ["N", 1.07, 2.49, -1.65], ["Si", 1.42, -2.9, 0.0], ["N", 0.56, -0.26, 3.21], ["O", -1.45, -2.13, -2.17], ["N", 1.01, -3.03, -1.65], ["O", -1.45, -2.05, 2.72]], "-2, not settled": [["O", -1.72, 0.62, 0.47], ["N", 0.4, -0.19, -1.87], ["N", 1.28, 1.23, 0.79], ["N", 0.29, -1.76, 0.79], ["Si", 0.06, -1.72, 2.42], ["Si", 1.36, 1.02, -2.44], ["Si", 0.07, -1.7, -2.45], ["Si", 1.44, 1.03, 2.42], ["Si", 1.44, 2.68, 0.01], ["Si", 1.3, -2.81, 0.02], ["Si", -3.11, 0.04, 0.07], ["N", 1.03, 2.55, -1.68], ["N", 0.5, -0.22, 3.18], ["O", -1.5, -2.09, -2.22], ["N", 0.98, -2.97, -1.68], ["O", 2.87, -2.38, 0.21]]}}}, "notes": {"on all the methods": ["Charges from +4 to −4 were calculated, in a supercell of 80 atoms whose images lie 10.4 Å apart. There, at one mean-value k-point, away from Γ, VASP relaxed 106 defect structures with PBEsol, and then, with r²SCAN, the best at each charge that the defect held. A relaxation stops, often at its first step in the second functional, once it is predicted to gain under 4 meV more in the first or 8 meV in the second (16 after its first step), and that gain is counted. One that runs out of steps may have up to 50 meV left. The size correction (after Kumagai and Oba) uses a static permittivity of 5.4 to 6.5 by axis. Of the structures in PBEsol, 28 began from random distortions, at charges of +2, +1, 0, −1 and −2. Where PBEsol left other forms near the best there, the lowest few were relaxed in r²SCAN too. Last, ten in PBEsol began from the best structure of a nearby charge. That stage found no clearly lower state that is counted.", "This Zn has no valence electron left to give once the defect's charge is −2, so at +2 the further holes are on the host's atoms.", "Only the nearest neighbours are listed, so longer bonds may be left out.", "Every value leaves out spin–orbit coupling, which in r²SCAN hardly changes the host's gap.", "The host was relaxed with its symmetry kept. On a coarser k-mesh that both codes took, VASP's gap with the supercell's PAW files differs from our DFT code's in HSE06 by +0.005 eV (+0.1%), and in DD-RSH-CAM by +0.015 eV (+0.2%).", "DD-RSH-CAM's share of exact exchange comes from the electronic permittivity in r²SCAN, and wasn't made self-consistent. Fitted to the screening in the random-phase approximation on r²SCAN's bands, its inverse range is 1.41 Å⁻¹.", "The search can still miss a lower structure. In 91 settled defects of a random sample, twelve further random starting structures at each charge that they held lowered the least energy at some Fermi level by over 0.1 eV in 11, in r²SCAN's first supercell. The median of those falls was 0.4 eV (17% of the gap), and the largest 1.9 eV. Counting unstable charges too, 27 of 424 states fell by over 0.1 eV. This record's values include no such further random structures.", "To scale any error here, 0.1 eV is 1.5% of this crystal's gap in HSE06. The tests and other runs of ours that the methods' notes cite mostly used earlier builds of the programs."], "on r²SCAN": ["Aligned by the mean electrostatic potential, HSE06's valence-band top lies 0.72 eV below r²SCAN's, and its conduction-band bottom 0.27 eV above r²SCAN's, whose gap is 5.63 eV with the supercell's settings. Unless it is said below, a deep level stays put while those edges move, so its depth changes by that edge's shift.", "With r²SCAN, VASP also relaxed the states that are stable or nearly so in a larger supercell, of 160 atoms whose images lie 13.2 Å apart, and corrected them likewise. That changed their energies by +0.01 eV at +2, −0.04 eV at −1 with the hole trapped, −0.06 eV at −1 with the hole trapped in another way and −0.15 eV at −2. The results include those changes, while the structures and the relaxation that follows a capture are the first cell's. Any other charge takes the change of the nearest one that was repeated without a trapped carrier. Counting from the valence-band top, the first cell alone gave (+2/−1) unsettled at 0.41 eV; (−1/−2) at 2.66 eV. A still larger cell might move the formation energy by up to as much again, either way.", "At the level (−1/−2) the hole is localised on a single N (one with 2 Si and 1 Zn neighbours). Its energy is taken from the orbital that it empties, in the distorted cell with that orbital filled, since r²SCAN would spread it out, and moves with the valence-band top from r²SCAN to HSE06.", "At a charge of −2, it has 1 O at 1.89 Å and 3 N at 1.93 to 1.95 Å, where Si had 1 O at 1.62 Å and 3 N at 1.72 Å. At a charge of +2, it has 1 O at 1.79 Å and 1 N at 1.87 Å, where Si had 1 O at 1.62 Å and 3 N at 1.72 Å (of which 2 N are now 2.62 to 3.07 Å away), and lies 1.3 Å off the site, and one N atom has moved 1.4 Å off its site, and two N have formed a bond of 1.25 Å. At a charge of −1 the defect has the localised hole. 65% of its orbital is on one N, with 11% on one Zn nearby. The N's 2 bonds to Si, of 1.65 Å, lengthen by 0.07 Å, and its bond to Zn, of 1.95 Å, lengthens by 0.02 Å.", "At a charge of +4 it or the atoms near it can rearrange, but the best such structure that was found misses being stable by 0.53 eV where it comes nearest: it has 2 O at 1.94 to 2.15 Å and 2 N at 2.16 to 2.21 Å, where Si had 1 O at 1.62 Å and 3 N at 1.72 Å (of which 2 N are now 2.78 to 3.72 Å away), and lies 2.1 Å off the site, and one N atom has moved 1.9 Å off its site, and two N have formed a bond of 1.27 Å.", "At a charge of −1 the defect can capture an electron from the conduction-band bottom, which frees 4.05 eV. The atoms then move, by 1.3 amu^½ Å in mass-weighted distance, and give 0.87 eV to phonons, so the emission peaks at 3.18 eV. Of that relaxation, 0.29 eV is the correction for the cell's size, mostly for the ions' polarisation beyond it. The motion and its forces are only those within the cell. By the forces that set off that motion, the phonons' mean energy is 99 meV, and so the Huang–Rhys factor is 8.8. That makes the band 0.69 eV wide at half its height in the cold, and 0.71 eV at 300 K. The two states' parabolas cross 2.9 eV up, which is the classical barrier to capture without light. Any error in HSE06's gap passes into these energies. Stiff modes rule the phonons' mean energy, so the Huang–Rhys factor is a lower bound. The electron is taken from its band's edge, though by this method it first traps itself in this crystal, by perhaps 0.17 eV, which would lower the zero-phonon line by as much. In our tests of an earlier version of this method in GaN, emission peaks were 0.15 to 0.9 eV too low, or 4 to 26% of its gap.", "These further numbers aren't settled. States at a charge of +1 and 0 aren't counted, since this method can't put a further, loosely held hole on the same footing as the trapped first one. If they are counted, then by r²SCAN's own states, at +4, +3, +2, +1, 0, −1 and −2, without the trapped one, (+2/+1) lies 0.52 eV inside the valence band, (+1/0) lies 0.65 eV above the valence-band top and (0/−1) lies 1.33 eV above the valence-band top.", "By this method a hole also traps itself in the perfect crystal, by 0.26 eV, so no more than the rest of its depth binds it to the defect. Whether a charge more positive than 0 is stable isn't known, since that turns on an energy that this method can't give.", "These numbers aren't settled, and are only for information. The charges that came out stable are +2, −1 and −2. With the Fermi level at the valence-band top, the formation energy came out at 6.29 eV at a charge of +4, 6.51 eV at +3, 5.76 eV at +2 and 6.67 eV or less at 0. A bound isn't a run's energy, but that of the next charge with a weakly bound carrier added. Counted from the valence-band top, the runs put the level (+2/−1) at 0.39 eV.", "N₂ and O₂ are taken as no richer than at 1000 K and 1 bar, and all else is at 0 K. With the Fermi level less than 1.87 eV below the conduction-band bottom its energy is below zero, so it would form until it had pushed the Fermi level back.", "The size correction reaches 1.6 eV in the first supercell, so the energy at a charge of −2 is less sure. HSE06 often makes so wide a gap too narrow, by a few tenths of an eV or, in the widest, by over 2 eV, so levels may lie further from one edge or both than is given, and one just inside the true gap may be missed. The edges' error also passes into the formation energies of charged states, and of those with a shallow or localised carrier.", "The chemical potentials rest on energies at 0 K in r²SCAN, by our DFT code, of the elements, the host and any competing phases, each relaxed within its symmetry and searched for lower magnetic states in small cells. Those phases were picked from lists of known and predicted crystals by earlier calculations and learned potentials' estimates, so one may have been missed. Unmeasured cells that seem to be only the host with a little of the guest weren't counted.", "Between the charges +2 and −2 this Zn's Bader charge changes by only 0.01 e, so the carriers that make that difference probably lie mostly on the host's atoms."], "on HSE06": ["Our DFT code then relaxed the perfect cell and eight of the defect's structures in HSE06, on the same lattice. The perfect cell's atoms hardly moved. The valence-band top and the gap of 6.60 eV are HSE06's by our DFT code for the crystal's own cell, whose atoms were relaxed likewise, but on a k-mesh and with its symmetry kept. That narrowed the gap by 0.02 eV.", "At each structure's end our DFT code searched for a lower electronic state, with the net spin free. The atoms were held in that search, so it can miss a state that is lower only once they have moved. For the states that count it found none more than 0.03 eV lower.", "With r²SCAN, VASP also relaxed the states that are stable or nearly so in a larger supercell, of 160 atoms whose images lie 13.2 Å apart, and corrected them likewise. That changed their energies by +0.01 eV at +2, −0.06 eV at −1 and −0.15 eV at −2. HSE06 wasn't run in that cell, and its energies at those charges are given the same changes. Any other charge takes the change of the nearest one that was repeated without a trapped carrier. Where its own hole is spread and not trapped, that state takes the change of the one without it.", "As the Fermi level rises through the gap, the defect's charge goes from +2 to +1, then 0, then −1, then −2. (+2/+1) lies 0.25 eV above the valence-band top and 6.34 eV below the conduction-band bottom. (+1/0) lies 0.44 eV above the valence-band top and 6.16 eV below the conduction-band bottom. (0/−1) lies 1.25 eV above the valence-band top and 5.34 eV below the conduction-band bottom. (−1/−2) lies 1.88 eV above the valence-band top and 4.72 eV below the conduction-band bottom.", "Counting from the valence-band top, the study from r²SCAN's energies, in HSE06's gap of 6.62 eV on r²SCAN's structure, has (+2/−1) unsettled at 0.38 eV; (−1/−2) at 2.57 eV. That study's energy at a charge of −1 isn't plain r²SCAN's, whose self-interaction tends to spread a carrier. The trapped hole's energy is taken from its orbital, as calculated in the same structure without that carrier. Not all of that study's levels are settled.", "At a charge of −2, it has 1 O at 1.88 Å and 3 N at 1.92 to 1.95 Å, where Si had 1 O at 1.62 Å and 3 N at 1.72 Å. At a charge of −1, with one unpaired electron and 68% of the atoms' spin on one N, it has 1 O at 1.85 Å and 3 N at 1.91 to 2.00 Å, where Si had 1 O at 1.62 Å and 3 N at 1.72 Å. At a charge of 0, with two unpaired electrons and 69% of the atoms' spin on two N, it has 1 O at 1.82 Å and 3 N at 1.91 to 1.99 Å, where Si had 1 O at 1.62 Å and 3 N at 1.72 Å. At a charge of +1, with three unpaired electrons and 71% of the atoms' spin on three N, it has 1 O at 1.80 Å and 3 N at 1.92 to 1.97 Å, where Si had 1 O at 1.62 Å and 3 N at 1.72 Å. At a charge of +2, it has 1 O at 1.79 Å and 1 N at 1.87 Å, where Si had 1 O at 1.62 Å and 3 N at 1.72 Å (of which 2 N are now 2.65 to 3.09 Å away), and lies 1.3 Å off the site, and one N atom has moved 1.4 Å off its site, and two N have formed a bond of 1.24 Å.", "At a charge of +4 it can rearrange, but the best such structure that was found misses being stable by 0.54 eV where it comes nearest: it has 2 O at 1.89 to 2.16 Å and 2 N at 2.20 Å, where Si had 1 O at 1.62 Å and 3 N at 1.72 Å (of which 2 N are now 2.76 to 3.69 Å away), and lies 2.1 Å off the site, and one N atom has moved 1.9 Å off its site, and two N have formed a bond of 1.26 Å.", "The defect's own relaxation in HSE06 gained 0.05 eV at +4, 0.02 eV at +3, 0.02 eV at +2, 0.05 eV at +1, 0.27 eV at 0, 0.02 eV at −1 and 0.01 eV at −2. With self-interaction taken out, the study in r²SCAN traps a hole 2.57 eV from the valence-band top, at a charge of −1. Methods can differ by half an eV or more on such a carrier, even on one structure.", "At a charge of −1 the defect can capture an electron from the conduction-band bottom, which frees 4.72 eV. The atoms then move, by 1.4 amu^½ Å in mass-weighted distance, and give 1.01 eV to phonons, so the emission peaks at 3.70 eV. Of that relaxation, 0.30 eV is the correction for the cell's size, mostly for the ions' polarisation beyond it. The motion and its forces are only those within the cell. By the forces that set off that motion, the phonons' mean energy is 98 meV, and so the Huang–Rhys factor is 10. That makes the band 0.74 eV wide at half its height in the cold, and 0.76 eV at 300 K. The two states' parabolas cross 3.4 eV up, which is the classical barrier to capture without light. Any error in HSE06's gap passes into these energies. Stiff modes rule the phonons' mean energy, so the Huang–Rhys factor is a lower bound. This hybrid's light, as it's calculated here, wasn't checked against measurement.", "That near the valence-band top, and at so high a charge, (+2/+1) may not lie in the gap at all, given the error of the correction for the cell's size.", "The charge +1 is stable by only 0.10 eV, which is within this method's error, so it may not be stable at all. HSE06 often makes so wide a gap too narrow, by a few tenths of an eV or, in the widest, by over 2 eV, so levels may lie further from one edge or both than is given, and one just inside the true gap may be missed.", "The search can miss holes that are trapped on separate anions, and the hybrid was given a further start for them only where its notes say so, on one choice of atoms. So a state with several holes may lie lower than any here, by some tenths of an eV or more, which would move or add levels on the valence band's side."], "on DD-RSH-CAM": ["Our DFT code then relaxed the perfect cell and eight of the defect's structures in DD-RSH-CAM, on the same lattice. The perfect cell's atoms moved by up to 0.09 Å, which gained 0.27 eV, and the defect's structures were given the same moves beforehand. The valence-band top and the gap of 8.13 eV are DD-RSH-CAM's by our DFT code for the crystal's own cell, whose atoms were relaxed likewise, but on a k-mesh and with its symmetry kept. That narrowed the gap by 0.09 eV. DD-RSH-CAM's share of exact exchange falls from 100% at short range to 31% at long range, which is the inverse of the crystal's electronic permittivity, and is half way between at 0.3 Å.", "At each structure's end our DFT code searched for a lower electronic state, with the net spin free. The atoms were held in that search, so it can miss a state that is lower only once they have moved. For the states that count it found none more than 0.03 eV lower.", "With r²SCAN, VASP also relaxed the states that are stable or nearly so in a larger supercell, of 160 atoms whose images lie 13.2 Å apart, and corrected them likewise. That changed their energies by +0.01 eV at +2, −0.06 eV at −1 and −0.15 eV at −2. DD-RSH-CAM wasn't run in that cell, and its energies at those charges are given the same changes. Any other charge takes the change of the nearest one that was repeated without a trapped carrier. Where its own hole is spread and not trapped, that state takes the change of the one without it.", "As the Fermi level rises through the gap, the defect's charge goes from +4 to +2, then +1, then 0, then −1, then −2. (+4/+2) lies 0.67 eV above the valence-band top and 7.45 eV below the conduction-band bottom. It takes more than one electron at once (negative U), and there the charge +3 lies 0.48 eV higher. (+2/+1) lies 0.74 eV above the valence-band top and 7.38 eV below the conduction-band bottom. (+1/0) lies 1.54 eV above the valence-band top and 6.59 eV below the conduction-band bottom. (0/−1) lies 2.33 eV above the valence-band top and 5.79 eV below the conduction-band bottom. (−1/−2) lies 3.00 eV above the valence-band top and 5.12 eV below the conduction-band bottom.", "Counting from the valence-band top, the study from r²SCAN's energies, in HSE06's gap of 6.6 eV, has (+2/−1) unsettled at 0.38 eV; (−1/−2) at 2.57 eV. That puts (−1/−2) 4.05 eV below HSE06's conduction-band bottom. That study's energy at a charge of −1 isn't plain r²SCAN's, whose self-interaction tends to spread a carrier. The trapped hole's energy is taken from its orbital, as calculated in the same structure without that carrier. Not all of that study's levels are settled.", "At a charge of −2, it has 1 O at 1.87 Å and 3 N at 1.93 to 1.96 Å, where Si had 1 O at 1.61 Å and 3 N at 1.72 Å. At a charge of −1, with one unpaired electron and 76% of the atoms' spin on one N, it has 1 O at 1.84 Å and 3 N at 1.91 to 2.05 Å, where Si had 1 O at 1.61 Å and 3 N at 1.72 Å. At a charge of 0, with two unpaired electrons and 76% of the atoms' spin on two N, it has 1 O at 1.80 Å and 3 N at 1.90 to 2.02 Å, where Si had 1 O at 1.61 Å and 3 N at 1.72 Å. At a charge of +1, with three unpaired electrons and 76% of the atoms' spin on three N, it has 1 O at 1.79 Å and 3 N at 1.94 to 1.98 Å, where Si had 1 O at 1.61 Å and 3 N at 1.72 Å. At a charge of +2, it has 1 O at 1.78 Å and 2 N at 1.88 to 2.22 Å, where Si had 1 O at 1.61 Å and 3 N at 1.72 Å (of which 2 N are now 2.70 to 3.14 Å away), and lies 1.3 Å off the site, and one N atom has moved 1.4 Å off its site, and two N have formed a bond of 1.23 Å.", "The defect's own relaxation in DD-RSH-CAM gained 0.16 eV at +4, 0.12 eV at +3, 0.10 eV at +2, 0.14 eV at +1, 0.56 eV at 0, 0.09 eV at −1 and 0.03 eV at −2. With self-interaction taken out, the study in r²SCAN traps a hole 2.57 eV from the valence-band top, at a charge of −1. Methods can differ by half an eV or more on such a carrier, even on one structure.", "At a charge of −1 the defect can capture an electron from the conduction-band bottom, which frees 5.12 eV. The atoms then move, by 1.5 amu^½ Å in mass-weighted distance, and give 1.20 eV to phonons, so the emission peaks at 3.92 eV. Of that relaxation, 0.31 eV is the correction for the cell's size, mostly for the ions' polarisation beyond it. The motion and its forces are only those within the cell. By the forces that set off that motion, the phonons' mean energy is 98 meV, and so the Huang–Rhys factor is 12. That makes the band 0.81 eV wide at half its height in the cold, and 0.83 eV at 300 K. The two states' parabolas cross 3.2 eV up, which is the classical barrier to capture without light. Any error in DD-RSH-CAM's gap passes into these energies. Stiff modes rule the phonons' mean energy, so the Huang–Rhys factor is a lower bound. This hybrid's light, as it's calculated here, wasn't checked against measurement.", "In the study in r²SCAN, the last hole at a charge of +4 is bound hardly more deeply, if at all, than one that traps itself in the perfect crystal, which gains 0.26 eV with its self-interaction avoided. So it may belong or pass to the host, and that charge may not be stable. In our tests on oxides of Zn, Cd or main-group metals, DD-RSH-CAM's gap was usually wider than the measured one, in nine of them by 0.7 eV on average. So this gap may be too wide, and levels may lie nearer one edge or both than is given.", "The search can miss holes that are trapped on separate anions, and the hybrid was given a further start for them only where its notes say so, on one choice of atoms. So a state with several holes may lie lower than any here, by some tenths of an eV or more, which would move or add levels on the valence band's side."]}, "run_times": ["HSE06 single point, with a search for lower states, in our DFT code (80 atoms): 14 s on one H200.", "HSE06 relaxation, with a search for lower states, in our DFT code (80 atoms): 10 s on one H200.", "HSE06 band edges of the host in our DFT code (10 atoms): 11 s on 16 vCPUs (AMD EPYC).", "HSE06 relaxation of the host's own cell in our DFT code (10 atoms): 100 s on 8 vCPUs (Intel Xeon).", "HSE06 band edges of the host in our DFT code (10 atoms): 27 s on 8 vCPUs (Intel Xeon).", "HSE06 relaxation, with a search for lower states, in our DFT code, 8 runs (80 atoms): 246 to 1,502 s each on 8 vCPUs (AMD EPYC, Intel Xeon).", "DD-RSH-CAM single point, with a search for lower states, in our DFT code (80 atoms): 16 s on one H200.", "DD-RSH-CAM relaxation, with a search for lower states, in our DFT code (80 atoms): 15 s on one H200.", "DD-RSH-CAM band edges of the host in our DFT code (10 atoms): 16 s on 16 vCPUs (AMD EPYC).", "DD-RSH-CAM relaxation of the host's own cell in our DFT code (10 atoms): 52 s on 8 vCPUs (AMD EPYC).", "DD-RSH-CAM band edges of the host in our DFT code (10 atoms): 79 s on 8 vCPUs (Intel Xeon).", "DD-RSH-CAM relaxation, with a search for lower states, in our DFT code, 8 runs (80 atoms): 469 to 1,293 s each on 8 vCPUs (AMD EPYC, Intel Xeon).", "HSE06 single point, with a search for lower states, in our DFT code (80 atoms): 74 s on 8 vCPUs (AMD EPYC).", "DD-RSH-CAM single point, with a search for lower states, in our DFT code (80 atoms): 106 s on 8 vCPUs (AMD EPYC).", "HSE06 single point of a reference in our DFT code, 2 runs (2 atoms): 11 to 28 s each on 8 vCPUs (AMD EPYC).", "r²SCAN single point, with a search for lower states, in our DFT code, 4 runs (80 atoms): 29 to 98 s each on 8 vCPUs (AMD EPYC, Intel Xeon).", "r²SCAN single point of a reference in our DFT code, 2 runs (2 atoms): 3 to 6 s each on 8 vCPUs (AMD EPYC)."]}